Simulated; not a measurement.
{"formula": "CoZr6Cl15", "space_group": "Im-3m", "property": "orbital make-up of the electronic states", "method": {"name": "r²SCAN, with Löwdin's projections of the states", "program": "our DFT code", "known_error": "In our tests on 61 crystals, our DFT code and VASP agreed within 0.05 eV on a centre and 1 point on a share nine times in ten, but another choice of orbitals often changes a share by 10 to 60% of itself, and typically moves a centre by 0.1 eV, or by 0.3 for an early metal's d and 0.7 for a metal's p."}, "notes": ["Our DFT code projects the states on free atoms' orbitals, made orthogonal by Löwdin's method, and our own script averages over energy, so counts and shares are approximate.", "A shell's centre is the mean energy of the middle 80% of its filled states, over all its element's atoms, and its marks are the means around their 10% and 90% points. Its count includes its share of the bonds, so a formally empty shell has one too.", "Energies are from the valence-band top, and states are counted down to −12 eV, or −17 for Zr 4d and Cl 3p. A shell may have gaps between its marks, so its centre is a mean and needn't be a level. Weight in a distant band can pull a mark far out, and the centre too.", "The shares of the highest filled and the lowest empty state are means over any states that are degenerate with them. Those within 0.3 eV can differ, since a flatter band nearby can outweigh that state.", "The rest of the states lies in shells that aren't named, such as most elements' outer s, or in no orbital, as between the atoms. Most metals' empty p shells aren't projected on, so their neighbours' counts and shares take in part of that weight.", "The remaining notes are on the crystal's structure and ground state.", "The gap of a halide in r²SCAN is typically 25 to 35% too narrow, by our tests."], "structure": {"cell": {"a": 10.266}, "sites": [["Co", "2a", 0, 0, 0], ["Zr", "12e", 0.2392, 0, 0], ["Cl", "6b", 0, 0.5, 0.5], ["Cl", "24h", 0, 0.2476, 0.2476]], "relaxed_in": "r²SCAN", "starting_structure": "a calculated one from the Materials Project"}, "values": {"filled_shells": {"Co 3d": {"electrons_per_atom": 7.7, "centre_eV": -2.02, "lower_mark_eV": -2.6, "upper_mark_eV": -1.9}, "Zr 4d": {"electrons_per_atom": 2.7, "centre_eV": null, "lower_mark_eV": null, "upper_mark_eV": -0.2}, "Cl 3p": {"electrons_per_atom": 5.4, "centre_eV": -4.08, "lower_mark_eV": -5.4, "upper_mark_eV": -2.8}}, "shares_within_0.3_eV_of_the_valence_band_top_percent": {"Zr 4d": 74, "Cl 3p": 13, "the rest": 12}, "shares_within_0.3_eV_of_the_conduction_band_bottom_percent": {"Zr 4d": 66, "Co 3d": 24, "Cl 3p": 7, "the rest": 3}, "shares_of_the_highest_filled_state_percent": {"Zr 4d": 69, "Cl 3p": 19, "the rest": 11}, "shares_of_the_lowest_empty_state_percent": {"Zr 4d": 65, "Co 3d": 26, "Cl 3p": 5, "the rest": 3}}, "ground_state": {"method": "r²SCAN", "program": "our DFT code", "energy_above_hull_meV_per_atom": 0, "magnetic_order": "none"}, "notes_on_the_results": {"notes": ["Part of Zr 4d lies far down, among the s bands, which pull its lower mark down to −9.4 eV, and can pull its centre too, which comes out at −3.25 eV, so neither is given as a value."]}, "run_times": {"this_property": ["Our DFT code, r²SCAN single point with density of states (22 atoms, 4×4×4 k-mesh, 8×8×8 k-mesh for the density of states): 22 s on 16 vCPUs (AMD EPYC)."]}}